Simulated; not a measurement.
{"formula": "Tl3SrCd2F9", "space_group": "P-3m1", "property": "orbital make-up of the electronic states", "method": {"name": "r²SCAN, with Löwdin's projections of the states", "program": "our DFT code", "known_error": "In our tests on 61 crystals, our DFT code and VASP agreed within 0.05 eV on a centre and 1 point on a share nine times in ten, but another choice of orbitals often changes a share by 10 to 60% of itself, and typically moves a centre by 0.1 eV, or by 0.3 for an early metal's d and 0.7 for a metal's p."}, "notes": ["Our DFT code projects the states on free atoms' orbitals, made orthogonal by Löwdin's method, and our own script averages over energy, so counts and shares are approximate.", "A shell's centre is the mean energy of the middle 80% of its filled states, over all its element's atoms, and its marks are the means around their 10% and 90% points. Its count includes its share of the bonds, so a formally empty shell has one too.", "What a shell has below the lowest energy that is counted, as in the 2s bands of N, O and F, is left out, so its count can be short.", "In our tests against measurement (in arXiv:1505.05245 and arXiv:2007.11150), r²SCAN put the d states of Zn and Cd 1.6 to 3.2 eV too high.", "Energies are from the valence-band top, and states are counted down to −12 eV, or −17 for Tl 6s and Cd 4d. A shell may have gaps between its marks, so its centre is a mean and needn't be a level. Weight in a distant band can pull a mark far out, and the centre too.", "The shares of the highest filled and the lowest empty state are means over any states that are degenerate with them. Those within 0.3 eV can differ, since a flatter band nearby can outweigh that state.", "The rest of the states lies in shells that aren't named, such as most elements' outer s, or in no orbital, as between the atoms. Most metals' empty p shells aren't projected on, so their neighbours' counts and shares take in part of that weight.", "The empty d shell of Sr is projected on for the shares, and not for the counts.", "The d shell of Sr is wide enough to take in part of the neighbours' states, so its weight in the filled states can be too high.", "These states are calculated without spin–orbit coupling, which would split Tl 6p.", "The remaining notes are on the crystal's structure and ground state.", "Without spin–orbit coupling, the gap in r²SCAN of a halide of Tl or Pb is typically about 10% too narrow.", "With spin–orbit coupling a gap in r²SCAN is usually too narrow, so it needn't be nearer the real one than the gap without."], "values": {"filled_shells": {"Tl 6s": {"electrons_per_atom": 1.9, "centre_eV": -1.92, "lower_mark_eV": -3.6, "upper_mark_eV": -0.1}, "Tl 6p": {"electrons_per_atom": 0.4, "centre_eV": -2.08, "lower_mark_eV": -3.8, "upper_mark_eV": -1.0}, "Cd 4d": {"electrons_per_atom": 9.9, "centre_eV": -4.93, "lower_mark_eV": -5.6, "upper_mark_eV": -2.1}, "F 2p": {"electrons_per_atom": 5.7, "centre_eV": -1.71, "lower_mark_eV": -3.7, "upper_mark_eV": -0.6}}, "shares_within_0.3_eV_of_the_valence_band_top_percent": {"F 2p": 61, "Tl 6s": 28, "Cd 4d": 9, "Tl 6p": 1, "the rest": 1}, "shares_within_0.3_eV_of_the_conduction_band_bottom_percent": {"Tl 6p": 67, "F 2p": 8, "Sr 4d": 6, "Tl 6s": 1, "the rest": 19}, "shares_of_the_highest_filled_state_percent": {"F 2p": 52, "Tl 6s": 47, "Cd 4d": 1, "the rest": 1}, "shares_of_the_lowest_empty_state_percent": {"Tl 6p": 67, "F 2p": 7, "Sr 4d": 7, "the rest": 19}}, "structure": {"cell": {"a": 6.294, "c": 8.096}, "sites": [["Tl", "1a", 0, 0, 0], ["Tl", "2d", "1/3", "2/3", 0.2678], ["Sr", "1b", 0, 0, 0.5], ["Cd", "2d", "1/3", "2/3", 0.8327], ["F", "3e", 0.5, 0, 0], ["F", "6i", 0.163, 0.837, 0.6943]], "relaxed_in": "r²SCAN", "starting_structure": "a calculated one from the Alexandria database"}, "ground_state": {"method": "r²SCAN", "program": "our DFT code", "energy_above_hull_meV_per_atom": 47, "magnetic_order": "none"}, "run_times": {"this_property": ["Our DFT code, r²SCAN single point with density of states, 2 runs (15 atoms, 75 k-points, 700-point k-mesh for the density of states): 11 to 21 s each on 16 vCPUs.", "Of these, the runs added for the analysis of the shells (methods run: r²SCAN) used 5.6 vCPU-minutes.", "Of these, the runs added for the analysis of the band edges (methods run: r²SCAN) used 2.9 vCPU-minutes.", "A calculation may also rest on runs that weren't added for it."]}}